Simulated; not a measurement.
{"formula": "Pd2Si", "space_group": "P-62m", "property": "the elastic constants, and the bulk, shear and Young's moduli, in HSE06", "method": {"name": "small strains in HSE06, starting from the crystal as relaxed in HSE06", "program": "dft", "run_in": "HSE06", "as_run": ["The DFT code strained the relaxed crystal in HSE06. Its stresses are corrected for a coarse k-mesh by runs of r²SCAN. r²SCAN has next to no gap there, so that correction is rough."], "in_general": "The crystal is relaxed in HSE06, with D3 dispersion if its ground state is in HSE06+D3 or has layers, chains or molecules, and strained slightly along each independent direction, in its magnetic order. Each cell's atoms are relaxed on a coarse k-mesh, and r²SCAN's change of stress on a fine one corrects for that, except in magnetic, correlated or nearly gapless insulators. The moduli are Hill's means at 0 K. The DFT code relaxes the crystal and each strained cell's atoms, and gives the stresses. Our own scripts combine them and fit the constants."}, "caution": "Some of these results are doubtful; see the notes after them.", "values": {"bulk_modulus_in_HSE06_in_GPa": 195, "shear_modulus_in_HSE06_in_GPa": 55, "Young's_modulus_in_HSE06_in_GPa": 152}, "structure": {"cell": {"a": 6.446, "c": 3.5}, "sites": [["Pd", "3f", 0.3939, 0, 0], ["Pd", "3g", 0.7352, 0, 0.5], ["Si", "1a", 0, 0, 0], ["Si", "2d", "1/3", "2/3", 0.5]], "relaxed_in": "HSE06", "starting_structure": "a measured one from the Crystallography Open Database"}, "notes_on_the_results": {"notes": ["The DFT code strained the relaxed crystal in HSE06. Its stresses are corrected for a coarse k-mesh by runs of r²SCAN. r²SCAN has next to no gap there, so that correction is rough.", "Elastic constants in GPa (atoms relaxed under strains of about 2%, x along a and y in the plane of a and b): C₁₁ = 256, C₁₂ = 184, C₁₃ = 171, C₃₃ = 212, C₄₄ = 110.", "A polycrystal, by Hill's mean: bulk modulus 195 GPa, shear modulus 55.3 GPa, Young's modulus 152 GPa, Poisson's ratio 0.37. The crystal is so anisotropic that the mean is only a rough guide, since Reuss's and Voigt's bounds put the shear modulus between 46.3 and 64.4 GPa.", "With 200 k-points on the coarse mesh in place of 112, the bulk and shear moduli are 195 and 55.7 GPa, and single strains' stiffnesses move by up to 6%.", "Held at the hybrid's lattice and not its own, and with its atoms relaxed, r²SCAN gives a bulk modulus of 200 GPa and a shear modulus of 54.8 GPa."], "on_the_method": {"caveats": ["With 200 k-points on the coarse mesh in place of 112, the bulk and shear moduli are 195 and 55.7 GPa, and single strains' stiffnesses move by up to 6%."]}}, "run_times": {"this_calculation": ["r²SCAN relaxation in a fixed cell for the elastic constants, 5 runs (9 atoms, 1,377 k-points): from 15 s (2 steps) to 2.3 min (5 steps) on 16 vCPUs (AMD EPYC), summing to 5.4 min.", "HSE06 relaxation in a fixed cell for the elastic constants, 4 runs (9 atoms, 112 k-points): from 77 s (4 steps) to 3.3 min (5 steps) on 16 vCPUs, summing to 8.4 min.", "r²SCAN single point for the elastic constants, 10 runs (9 atoms): from 7 s (112 k-points) to 26 s (200 k-points) on 4 vCPUs, summing to 2.7 min.", "r²SCAN single point for the elastic constants, 2 runs (9 atoms, 1,377 k-points): 19 to 25 s each on 16 vCPUs (AMD EPYC).", "HSE06 single point for the elastic constants, 4 runs (9 atoms, 200 k-points): 32 s to 1.8 min each on 16 vCPUs (AMD EPYC), summing to 4.4 min.", "Together these used 5.2 vCPU-hours."]}}